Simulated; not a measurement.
{"formula": "TlI", "space_group": "Pm-3m", "property": "relaxed structure and ground state", "method": {"name": "SCAN", "program": "VASP 6.6.1", "in_general": "The crystal is relaxed with density functional theory in VASP, a plane-wave PAW code, using SCAN, a meta-GGA functional, with spin. DFT starts from a learned potential's guess (PET-MAD or PET-OMat) where that lies near the starting structure, and from the starting structure too where the guess goes far. A few collinear magnetic orders are tried wherever a moment survives, and the relaxation keeps the starting symmetry unless such an order lowers it. All this is at 0 K, for perfectly ordered crystals, without zero-point energy, spin–orbit coupling, a Hubbard U or long-range dispersion forces. VASP gives the energies, forces and stresses, and our own optimiser moves the atoms and the cell, with the stress corrected for the finite cutoff.", "caveats": ["Spin–orbit coupling, which is left out, may narrow this gap. In our tests on 202 insulators with thallium, pooled over methods from PBE and r²SCAN to hybrids and G₀W₀, it took 0.15 eV off the gap in the median, and up to 1.0."]}, "values": {"volume_Å3_per_atom": 37.74, "density_g_per_cm3": 7.29, "formation_energy_eV_per_atom": -0.655, "band_gap_eV": 1.95, "least_direct_gap_eV": 2.41, "magnetic_order": "none"}, "structure": {"cell": {"a": 4.226}, "sites": [["Tl", "1a", 0, 0, 0], ["I", "1b", 0.5, 0.5, 0.5]], "relaxed_in": "SCAN", "starting_structure": "a calculated one from the Materials Project", "before_relaxation": {"space_group": "Pm-3m", "cell": {"a": 4.238}, "sites": [["Tl", "1a", 0, 0, 0], ["I", "1b", 0.5, 0.5, 0.5]]}}, "notes_on_the_results": {"notes": ["Relaxed TlI: space group Pm-3m, 2 atoms in the primitive cell, 37.74 Å³ per atom, 7.29 g/cm³", "Neighbours: Tl has 8 I at 3.66 Å [TlI₈ cube]. I has 8 Tl at 3.66 Å.", "Formation energy: −0.655 eV per atom, from hcp Tl (space group P6_3/mmc) and solid I₂ (space group Cmce).", "Magnetism: no moments survive from a start with parallel spins.", "Band gap (SCAN): 1.95 eV, indirect, from a point near k = (0.17, 0.17, 0.17) to R. The least direct gap is 2.41 eV, at X. Spin–orbit coupling, which is left out, may narrow this gap. In our tests on 202 insulators with thallium, pooled over methods from PBE and r²SCAN to hybrids and G₀W₀, it took 0.15 eV off the gap in the median, and up to 1.0. Here k is in the reciprocal axes of the conventional cell."]}, "run_times": {"this_calculation": ["VASP, SCAN single point (2 atoms, 54 k-points, spin-polarised, light settings): 19 s on 4 vCPUs (Intel Xeon).", "The learned potential PET-OMat, finite-difference Hessian to precondition DFT's relaxation, 2 runs (2 atoms): 6 to 8 s each on 4 vCPUs.", "VASP, SCAN relaxation, 2 runs (2 atoms, 3 steps): 59 s (54 k-points) and 61 s (256 k-points) on 4 vCPUs (Intel Xeon).", "VASP, SCAN single point with band energies (2 atoms, 128 k-points, bands at 95 k-points): 92 s on 4 vCPUs (AMD EPYC).", "Together these used 16 vCPU-minutes."]}}